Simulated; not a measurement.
{"formula": "Lu2Zr2O7", "space_group": "C2/m", "property": "large polarons", "method": {"name": "r²SCAN, by Fröhlich's model and Feynman's solution of it, from the band masses, the Born charges and the vibrations at Γ", "program": "dft", "known_error": "In our tests on six simple semiconductors and halides, the electrons' coupling lay within 20% of the value that follows from measurements in five (listed by Devreese, arXiv:cond-mat/0004497) and was half of it in CuCl (whose measured phonon we took from memory), and holes, edges of d or f bands and compounds of Pb, Bi or Po weren't tested."}, "notes": ["r²SCAN puts lutetium's filled 4f level too high, which may make the holes too heavy. In our tests on 66 wide-gap oxides of Lu, their conductivity mass in r²SCAN was typically 1.5 times that on HSE06's bands, and in 20 it was over twice that.", "Masses are in electron masses, at the polar phonons' energy from each band edge, and α is the Fröhlich coupling. The model leaves out short-range forces, which can trap a carrier whatever its α.", "Here k is in the reciprocal vectors of the cell that is given.", "The remaining notes are on the crystal's structure and ground state.", "The gap in r²SCAN is typically 20 to 30% too narrow, by our tests."], "values": {"electron_frohlich_coupling": 1.94, "electron_polaron_binding_meV": 136, "electron_polaron_mass_m_e": 0.75, "hole_frohlich_coupling": 4.56, "hole_polaron_binding_meV": 329, "hole_polaron_mass_m_e": null, "mean_longitudinal_polar_phonon_meV": 68}, "structure": {"cell": {"a": 6.856, "b": 9.274, "c": 5.538, "beta": 100}, "sites": [["Lu", "4g", 0, 0.3102, 0], ["Zr", "4i", 0.2572, 0, 0.3993], ["O", "2c", 0, 0, 0.5], ["O", "4i", 0.4422, 0, 0.7356], ["O", "8j", 0.2323, 0.1775, 0.1991]], "relaxed_in": "r²SCAN", "starting_structure": "a calculated one from the Alexandria database"}, "ground_state": {"method": "r²SCAN", "program": "dft", "energy_above_hull_meV_per_atom": 133, "magnetic_order": "none"}, "notes_on_the_results": {"notes": ["ε∞ is 3.60 and ε₀ is 11.0, and 1/ε∞ − 1/ε₀, as a mean over directions, is 0.186. The longitudinal polar modes that screen most lie between 32 and 111 meV. One mean stands for them only roughly.", "Electrons, at Γ: the conductivity mass is 0.51, and α uses ⟨√m⟩² = 0.51. Summed over the polar modes, α is 1.94, and with a mean phonon of 68 meV the length √(ħ/2mω) is 10.5 Å. The polaron is bound by 136 meV, and its mass is 0.75.", "Holes, at the zone-boundary point k = (0, 1, 0.5): the conductivity mass is 3.1, and α uses ⟨√m⟩² = 2.8. Summed over the polar modes, α is 4.56, and with a mean phonon of 67 meV the length √(ħ/2mω) is 4.5 Å. The polaron is bound by 329 meV, and its mass is 12. With the band's anisotropy, the coupling adds to the polaron's mass, to first order, as α = 5.45 would in a round band. By direction and band, the masses run from about 1.2 to 7.1 or more, so one mass stands for them only roughly. So heavy a carrier, with so short a length, may really be a small polaron, which this model doesn't describe. The band is no ellipsoid, and by a rough estimate its warping could change the polaron's mass by over a fifth. So the polaron's mass counts as no value.", "Each band within 0.12 eV of an edge is calculated out to 0.4 Å⁻¹ from it, and interpolated smoothly between the calculated directions. The conductivity mass is from the carriers' mean squared speed in those bands, by Boltzmann's weights. Their kT is set to two fifths of the phonons' energy, so that a parabolic band's current would be carried at that energy.", "For the coupling and the range of masses, a band is taken as a parabola in each direction, which understates α and the polaron's mass where it flattens further out. Where it doesn't reach the phonons' energy, the parabola is fitted where it comes nearest to that, and is rough. In the coupling, a split-off band counts by its Boltzmann factor at 300 K, or is left out if it's over 0.04 eV away and flat in some direction. A polaron's mass is the conductivity mass times the factor that Feynman's whole solution gives for the ellipsoid that best fits its band.", "The remaining notes are on the crystal's structure and ground state.", "Another structure of this formula, one built by analogy with a form of Gd₂Zr₂O₇, in space group Fd-3m, lies 26 meV per atom below the crystal."]}, "run_times": {"this_property": ["r²SCAN DFPT Γ-point phonons, permittivity and Born charges with their ground state (11 atoms, 60 k-points, further k-points of its own for the field's response): 44 s on 4 vCPUs (AMD EPYC 9R45).", "r²SCAN single point with band energies, 2 runs (11 atoms, 60 k-points, bands at 105 k-points): 5 to 8 s each on 16 vCPUs (AMD EPYC).", "r²SCAN single point with band energies, 3 runs (11 atoms, 60 k-points, bands at 27 k-points): 12 to 13 s each on 4 vCPUs (AMD EPYC), summing to 37 s.", "Together these used 8.9 vCPU-minutes."]}}